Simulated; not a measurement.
{"formula": "Tl3ScSb2Se6", "space_group": "C2/m", "property": "band gap", "method": {"name": "HSE06, without phonons or spin–orbit coupling, but for the values that name the coupling", "program": "dft", "known_error": "In our tests on 56 compounds of Tl, Pb or Bi, HSE06 without spin–orbit coupling missed the measured gap by 0.5 eV on average, and was usually too wide."}, "notes": ["The change that spin–orbit coupling makes to the gap is from HSE06 made self-consistent with it.", "In our tests on 16 gaps under 4 eV, HSE06 with the coupling was 0.2 eV narrower than measured on average, and it can be 1 eV narrower in an ionic crystal.", "Coordinates of k are in the reciprocal axes of the conventional cell."], "values": {"band_gap_eV": 1.0, "gap_type": "indirect", "valence_top_at": "zone-boundary point k = (0, 0, 0.5)", "conduction_bottom_at": "zone-boundary point k = (0, 1, 0)", "least_direct_gap_eV": 1.17, "least_direct_gap_at": "zone-boundary point k = (0, 1, 0)", "band_gap_with_spin_orbit_eV": 0.81, "least_direct_gap_with_spin_orbit_eV": 0.99}, "structure": {"cell": {"a": 7.092, "b": 12.274, "c": 7.919, "beta": 107.35}, "sites": [["Tl", "2a", 0, 0, 0], ["Tl", "4g", 0, 0.3309, 0], ["Sc", "2d", 0, 0.5, 0.5], ["Sb", "4h", 0, 0.1665, 0.5], ["Se", "4i", 0.2491, 0, 0.7058], ["Se", "8j", 0.2277, 0.3401, 0.7041]], "relaxed_in": "r²SCAN+rVV10", "starting_structure": "a calculated one from the Alexandria database"}, "ground_state": {"method": "r²SCAN+rVV10", "program": "dft", "energy_above_hull_meV_per_atom": 1, "band_gap_eV": 0.78, "band_gap_with_spin_orbit_eV": 0.6, "magnetic_order": "none"}, "run_times": {"this_property": ["HSE06 single point with band energies, 2 runs (12 atoms): 21 s (18 k-points, bands at 1 k-point) and 46 s (48 k-points, bands at 3 k-points) on 16 vCPUs.", "HSE06+SOC single point with band energies (12 atoms, 18 k-points, bands at 1 k-point): 58 s on 32 vCPUs (AMD EPYC).", "Together these used 49 vCPU-minutes."]}}